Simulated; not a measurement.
{"formula": "Be2SiO4", "space_group": "R-3", "property": "relaxed structure and ground state", "method": {"name": "optB86b-vdW", "program": "VASP 6.6.1", "in_general": "The crystal is relaxed with density functional theory in VASP, a plane-wave PAW code, using optB86b-vdW, a nonlocal van der Waals functional, with spin. DFT starts from a learned potential's guess (PET-MAD or PET-OMat) where that lies near the starting structure, and from the starting structure too where the guess goes far. A few collinear magnetic orders are tried wherever a moment survives, and the relaxation keeps the starting symmetry unless such an order lowers it. All this is at 0 K, for perfectly ordered crystals, without zero-point energy, spin–orbit coupling or a Hubbard U. VASP gives the energies, forces and stresses, and our own optimiser moves the atoms and the cell, with the stress corrected for the finite cutoff."}, "structure": {"cell": {"a": 12.532, "c": 8.29}, "sites": [["Be", "18f", 0.016, 0.2101, 0.4156], ["Be", "18f", 0.0178, 0.2119, 0.0844], ["Si", "18f", 0.0163, 0.2118, 0.7499], ["O", "18f", 0.0003, 0.6675, 0.5834], ["O", "18f", 0.0871, 0.209, 0.5843], ["O", "18f", 0.0881, 0.2096, 0.2498], ["O", "18f", 0.0882, 0.2101, 0.9156]], "relaxed_in": "optB86b-vdW", "starting_structure": "a measured one from the Crystallography Open Database", "before_relaxation": {"space_group": "R-3", "cell": {"a": 12.472, "c": 8.251}, "sites": [["Be", "18f", 0.0159, 0.2102, 0.4156], ["Be", "18f", 0.0178, 0.2119, 0.0846], ["Si", "18f", 0.016, 0.2116, 0.7499], ["O", "18f", 0.0001, 0.6672, 0.5834], ["O", "18f", 0.0866, 0.2089, 0.5849], ["O", "18f", 0.0885, 0.2097, 0.2497], ["O", "18f", 0.0878, 0.2101, 0.915]]}}, "values": {"volume_Å3_per_atom": 8.95, "density_g_per_cm3": 2.92, "formation_energy_eV_per_atom": -2.931, "band_gap_eV": 5.86, "least_direct_gap_eV": 5.9, "magnetic_order": "none"}, "measured": ["Measured at an unlisted temperature: a = 12.472 Å and c = 8.251 Å (Downs and Gibbs, American Mineralogist 72, 769, 1987; COD 9001088). The relaxed volume is 1.4% larger. In the measured cell, the relaxed fractional coordinates put every atom within 0.01 Å of its measured place."], "notes_on_the_results": {"notes": ["Relaxed Be₂SiO₄: space group R-3, 42 atoms in the primitive cell, 8.95 Å³ per atom, 2.92 g/cm³", "Neighbours: Be1 and Be2 have 4 O at 1.64 to 1.66 Å [BeO₄ tetrahedron, angles 108 to 114°]. Si has 4 O (2 at 1.64 and 2 at 1.65 Å) [SiO₄ tetrahedron]. O1, O2, O3 and O4 have 1 Si at 1.64 to 1.65 Å and 2 Be at 1.64 to 1.66 Å. The shortest Be–Be distance is 2.75 Å, Be–Si 2.77 Å and Si–Si 3.73 Å.", "Formation energy: −2.931 eV per atom, from hcp Be (space group P6_3/mmc), Si (space group Fd-3m) and O₂ molecules.", "Magnetism: no moments survive from a start with parallel spins.", "Band gap (optB86b-vdW): 5.86 eV, indirect, from a point near k = (0, 0, 0.39) to Γ. At their nearest, the two edges' k-points lie 0.29 Å⁻¹ apart. The least direct gap is 5.90 eV, at Γ. Here k is in the reciprocal axes of the conventional cell."]}, "run_times": {"this_calculation": ["The learned potential PET-MAD, first guess at the structure, which DFT may not use (42 atoms): 22 s on 4 vCPUs (AMD EPYC).", "VASP, optB86b-vdW single point, 2 runs (42 atoms): 2.0 min (4×4×4 k-mesh) and 2.2 min (3×3×3 k-mesh, spin-polarised, light settings) on 32 vCPUs.", "The learned potential PET-OMat, finite-difference Hessian to precondition DFT's relaxation (42 atoms): 12 s on 4 vCPUs (Intel Xeon).", "VASP, optB86b-vdW relaxation (42 atoms, 3×3×3 k-mesh, 3 steps): 2.4 min on 32 vCPUs (AMD EPYC).", "VASP, optB86b-vdW single point with band energies (42 atoms, 3×3×3 k-mesh, bands at 68 k-points): 4.6 min on 32 vCPUs (AMD EPYC).", "Together these used 6.0 vCPU-hours."]}}